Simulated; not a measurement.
{"material": "amorphous SiO₂/largely crystalline HfO₂ with an oxide layer of 50% B and 50% V", "family": "dipole layers between amorphous silica and largely crystalline hafnia", "design": {"dopant": "B", "codopant": "V", "share": 50}, "added_cations_1e14_per_cm2": {"B": 3.63, "V": 3.63}, "method": "Learned potentials made this structure. NEP89 quenched the two films, and PET-MAD relaxed them, and then, with every mass set to 25 u, melted the middle of the stack at 5000 K, held it at 3200 K for 4.5 ps, cooled it to 1400 K in 9 ps and then to 100 K, and relaxed it. r²SCAN at 500 eV (PAW, Γ point, dipole correction) then relaxed it for up to 12 steps, towards 0.12 eV/Å. Atoms tagged 0 stayed where the potentials put them, and those tagged 2 moved as one body. The undoped stacks' and crystalline oxides' values were calculated beforehand in the DFT code, with the same PAW files. A threshold shift is the vacuum step of a blank, which is the same stack with a layer of HfO₂, less this stack's.", "check_against_measurements": "This method missed its check: for six elements, differences between mean shifts were 0.32 V off, where 0.25 was allowed and predicting no change gives 0.44. That supports a large change's direction, and not its size. The other quantities are unchecked. No measured shift was compared for B. No measured shift was compared for V.", "limits": "There is no silicon channel, gate metal or fixed charge, and the layer was put at the interface by hand. The potentials have no explicit long-range electrostatics. PET-MAD's energies favour large dipoles more than r²SCAN's do, so it probably exaggerates differences between layers. The slab's free faces can set its gap. The melt's height is fixed by an assumed volume for each oxide, which the added thickness mostly repeats.", "note": "This is one small glass. Its step scatters from glass to glass by 0.6 to 1.2 V, depending on the layer, so only the mean of many is a prediction. A state's shares are as the DFT code divides it among the atoms, and another division would give other shares.", "zero_of_the_shifts": "The blank only adds HfO₂ to HfO₂, which should shift nothing, yet its vacuum step lies 0.26 ± 0.05 V from that of the stack with no layer, for an unknown cause. So the zero of these shifts is unsure by about that much, and those from the blank were mostly more negative than the measured ones. This layer's mean shift is negative from the blank and positive from the stack with no layer, so the calculation doesn't show which way it moves a threshold.", "threshold_shift_of_all_cells_V": {"mean": -0.164, "standard_error": 0.074, "cells": 119, "mean_from_the_stack_with_no_layer": 0.111}, "r2SCAN": {"vacuum_step_hafnia_less_silica_eV": -1.969, "slab_gap_eV": 2.36, "highest_filled_state_shares": {"O": 0.95, "Si": 0.0, "Hf": 0.05, "V": 0.0, "B": 0.0}, "lowest_empty_state_shares": {"O": 0.26, "Si": 0.01, "Hf": 0.01, "V": 0.72, "B": 0.0}, "threshold_shift_V": 0.025, "largest_force_left_eV_per_angstrom": 0.116, "dopants": {"B": {"effective_coordination_number": 2.74, "oxygen_bond_angstrom": 1.337, "share_of_its_oxygens_on_Si": 0.64, "share_of_its_oxygens_on_Hf": 0.27}, "V": {"effective_coordination_number": 3.98, "oxygen_bond_angstrom": 1.727, "share_of_its_oxygens_on_Si": 0.12, "share_of_its_oxygens_on_Hf": 0.69}}, "Si_O_Si_bridges": 42, "oxygens_on_one_Si": 12, "O_O_bonds": 0}, "structure_from_the_learned_potentials": {"cell_angstrom": [10.5, 10.5, 30.0], "elements": "O O O O O Si Si O Si Si Si Si O O O O O O Si O O O Si O Si Si O Si Si O O O O O O Si O O O O Si O O O O Si Si Si O O O Si Si Si O O O O O O O Si O O O Si O O Si Si O O Hf Hf O Hf Hf O Hf O O O O O Hf O O O O Hf O O Hf Hf Hf Hf Hf O Hf O O Hf Hf O O O O O O O O Hf O O Hf O Hf O O O O O Hf O O Hf O O O O O Hf O O O O Hf O Hf O O O Hf O O O O O V O O B O O B O O B O O O V B O V O V O", "tags": "111000101010110100111100010011000101110011101011010100111101110001110000212121122211121111122121111122212111222222222221211111122122211121121222111111111111111111111111", "positions_angstrom": [[7.445, 0.702, 10.152], [1.21, 7.791, 9.982], [10.324, 7.773, 12.431], [3.056, 2.138, 5.574], [9.836, 2.84, 7.866], [6.588, 8.017, 8.823], [5.694, 6.246, 15.665], [6.633, 6.939, 7.619], [2.73, 8.213, 9.596], [5.746, 5.693, 7.131], [5.5, 3.886, 11.586], [9.728, 3.36, 6.312], [9.29, 9.516, 10.742], [3.276, 1.681, 13.691], [7.892, 8.933, 8.668], [2.985, 1.146, 11.161], [4.562, 0.267, 6.741], [6.863, 2.815, 7.806], [6.658, 6.689, 11.695], [0.877, 1.882, 12.561], [7.566, 0.374, 12.801], [6.597, 7.272, 10.207], [1.737, 2.535, 6.407], [1.404, 1.349, 7.483], [3.181, 6.99, 6.986], [0.672, 6.268, 10.245], [0.522, 5.616, 8.816], [4.098, 9.515, 7.608], [10.26, 9.339, 12.028], [2.892, 6.329, 13.257], [2.936, 9.624, 8.759], [5.341, 8.984, 8.497], [10.031, 4.957, 6.437], [1.161, 9.985, 11.585], [1.696, 6.51, 6.585], [1.376, 1.058, 11.26], [3.597, 8.155, 10.933], [9.671, 6.172, 10.871], [3.284, 7.019, 8.621], [5.412, 4.876, 8.492], [3.909, 0.83, 12.47], [0.596, 1.613, 9.973], [6.468, 5.144, 11.399], [1.871, 3.975, 7.176], [3.999, 9.763, 12.942], [6.883, 3.196, 6.212], [2.649, 5.037, 12.35], [1.826, 2.439, 13.749], [3.531, 8.483, 6.485], [3.95, 4.296, 11.754], [0.426, 2.668, 5.451], [4.705, 8.663, 11.964], [5.512, 3.273, 8.606], [0.095, 1.511, 8.439], [8.076, 6.993, 12.422], [5.995, 5.35, 14.329], [1.676, 5.37, 11.119], [5.399, 5.178, 16.898], [6.562, 4.777, 6.082], [5.888, 9.479, 11.209], [9.71, 10.112, 13.33], [8.526, 10.163, 9.469], [9.449, 0.382, 8.341], [4.343, 6.039, 6.406], [8.344, 2.953, 5.604], [6.614, 0.382, 11.52], [5.608, 3.014, 10.203], [5.482, 7.39, 12.586], [0.892, 5.282, 7.277], [4.426, 1.811, 6.364], [4.299, 2.592, 7.788], [5.72, 2.302, 5.516], [7.399, 1.799, 24.118], [9.118, 0.762, 18.521], [2.146, 0.656, 24.538], [0.576, 8.118, 20.382], [3.899, 1.806, 24.118], [5.539, 9.754, 20.88], [0.274, 8.808, 17.184], [2.143, 5.909, 24.546], [0.396, 3.059, 22.539], [9.146, 8.349, 24.487], [5.722, 4.494, 20.937], [0.38, 1.772, 17.9], [4.234, 3.352, 20.422], [5.651, 0.655, 24.541], [9.354, 10.187, 16.755], [8.087, 2.339, 17.684], [2.176, 3.989, 20.726], [7.231, 6.171, 20.595], [7.85, 9.192, 14.445], [0.394, 5.584, 22.731], [3.894, 7.059, 24.116], [3.658, 8.671, 16.905], [9.147, 9.717, 23.009], [3.853, 8.17, 20.323], [9.324, 6.081, 18.328], [7.533, 5.545, 18.81], [7.421, 9.095, 16.318], [10.415, 9.581, 19.082], [9.144, 5.907, 24.549], [0.396, 1.802, 24.119], [5.648, 9.72, 23.013], [4.218, 9.722, 18.777], [5.646, 5.911, 24.545], [7.16, 10.331, 18.662], [0.332, 5.767, 14.764], [9.304, 4.908, 16.55], [7.399, 0.334, 22.721], [5.646, 3.098, 24.493], [9.147, 3.094, 24.501], [2.146, 9.723, 23.009], [2.143, 8.35, 24.482], [0.395, 8.31, 22.529], [7.397, 7.056, 24.118], [0.395, 0.337, 22.723], [9.146, 4.466, 23.026], [7.406, 3.057, 22.54], [5.642, 8.352, 24.488], [1.81, 7.884, 16.001], [3.897, 8.311, 22.53], [2.223, 6.834, 20.596], [0.054, 3.339, 20.43], [9.141, 7.152, 20.229], [1.199, 2.127, 15.213], [2.387, 6.123, 15.168], [0.744, 7.195, 18.498], [7.401, 8.306, 22.531], [3.895, 5.584, 22.733], [4.242, 7.046, 15.604], [3.9, 0.337, 22.725], [5.646, 4.472, 23.023], [2.148, 3.097, 24.493], [5.296, 2.574, 16.96], [9.096, 4.478, 20.972], [7.019, 0.774, 15.86], [0.394, 7.058, 24.115], [2.152, 9.379, 20.873], [2.193, 5.573, 18.95], [9.145, 0.651, 24.539], [0.324, 4.689, 18.909], [7.398, 5.583, 22.732], [2.143, 4.47, 23.022], [3.898, 3.059, 22.536], [5.413, 9.329, 16.487], [7.188, 3.455, 15.108], [9.102, 7.705, 17.116], [2.408, 5.143, 16.962], [4.144, 3.984, 16.851], [2.036, 10.229, 16.922], [6.093, 3.351, 13.025], [6.403, 4.053, 14.14], [1.931, 4.021, 13.434], [5.108, 1.676, 19.756], [9.339, 6.949, 11.93], [3.862, 4.371, 18.796], [2.877, 2.368, 17.366], [10.026, 5.313, 15.613], [5.36, 1.301, 11.976], [5.59, 7.186, 20.429], [3.455, 7.362, 18.427], [6.943, 2.299, 16.414], [8.353, 10.064, 13.566], [9.604, 1.656, 20.208], [1.631, 1.476, 16.821], [3.756, 4.159, 15.265], [5.582, 0.063, 19.415], [6.881, 7.186, 16.051]]}, "structure_after_r2SCAN": {"cell_angstrom": [10.5, 10.5, 30.0], "elements": "O O O O O Si Si O Si Si Si Si O O O O O O Si O O O Si O Si Si O Si Si O O O O O O Si O O O O Si O O O O Si Si Si O O O Si Si Si O O O O O O O Si O O O Si O O Si Si O O Hf Hf O Hf Hf O Hf O O O O O Hf O O O O Hf O O Hf Hf Hf Hf Hf O Hf O O Hf Hf O O O O O O O O Hf O O Hf O Hf O O O O O Hf O O Hf O O O O O Hf O O O O Hf O Hf O O O Hf O O O O O V O O B O O B O O B O O O V B O V O V O", "tags": "111000101010110100111100010011000101110011101011010100111101110001110000212121122211121111122121111122212111222222222221211111122122211121121222111111111111111111111111", "positions_angstrom": [[7.422, 0.724, 10.099], [1.22, 7.813, 9.976], [10.316, 7.824, 12.449], [3.056, 2.138, 5.574], [9.836, 2.84, 7.866], [6.588, 8.017, 8.823], [5.63, 6.387, 15.738], [6.633, 6.939, 7.619], [2.744, 8.219, 9.598], [5.746, 5.693, 7.131], [5.461, 3.958, 11.623], [9.728, 3.36, 6.312], [9.269, 9.556, 10.761], [3.325, 1.743, 13.672], [7.892, 8.933, 8.668], [2.997, 1.168, 11.15], [4.562, 0.267, 6.741], [6.863, 2.815, 7.806], [6.649, 6.716, 11.704], [0.906, 1.892, 12.566], [7.659, 0.565, 12.738], [6.548, 7.266, 10.205], [1.737, 2.535, 6.407], [1.404, 1.349, 7.483], [3.181, 6.99, 6.986], [0.67, 6.296, 10.241], [0.522, 5.616, 8.816], [4.098, 9.515, 7.608], [10.257, 9.385, 12.034], [2.782, 6.397, 13.421], [2.936, 9.624, 8.759], [5.341, 8.984, 8.497], [10.031, 4.957, 6.437], [1.163, 10.006, 11.579], [1.696, 6.51, 6.585], [1.389, 1.077, 11.254], [3.635, 8.208, 10.923], [9.656, 6.252, 10.851], [3.284, 7.019, 8.621], [5.412, 4.876, 8.492], [3.931, 0.869, 12.454], [0.594, 1.627, 9.973], [6.524, 5.151, 11.47], [1.871, 3.975, 7.176], [4.021, 9.806, 12.94], [6.883, 3.196, 6.212], [2.61, 5.131, 12.45], [1.855, 2.462, 13.748], [3.531, 8.483, 6.485], [3.939, 4.472, 11.799], [0.426, 2.668, 5.451], [4.734, 8.7, 11.974], [5.512, 3.273, 8.606], [0.095, 1.511, 8.439], [8.063, 7.08, 12.407], [5.793, 5.398, 14.442], [1.649, 5.46, 11.198], [5.326, 5.42, 17.058], [6.562, 4.777, 6.082], [5.984, 9.49, 11.297], [9.729, 10.17, 13.341], [8.516, 10.173, 9.462], [9.449, 0.382, 8.341], [4.343, 6.039, 6.406], [8.344, 2.953, 5.604], [6.648, 0.445, 11.507], [5.554, 3.085, 10.228], [5.458, 7.396, 12.596], [0.892, 5.282, 7.277], [4.426, 1.811, 6.364], [4.299, 2.592, 7.788], [5.72, 2.302, 5.516], [7.291, 2.098, 24.456], [9.048, 1.036, 18.697], [2.038, 0.954, 24.875], [0.498, 8.421, 20.67], [3.79, 2.104, 24.455], [5.374, 10.052, 21.232], [0.216, 9.025, 17.436], [2.035, 6.208, 24.883], [0.287, 3.358, 22.877], [9.038, 8.647, 24.825], [5.625, 4.805, 21.267], [0.247, 1.909, 17.813], [4.123, 3.685, 20.752], [5.542, 0.954, 24.879], [9.19, 10.324, 16.995], [8.008, 2.554, 17.78], [2.09, 4.323, 21.063], [7.146, 6.455, 20.912], [7.791, 9.473, 14.491], [0.285, 5.883, 23.068], [3.785, 7.358, 24.453], [3.651, 8.837, 17.166], [9.038, 10.015, 23.346], [3.782, 8.486, 20.637], [9.243, 6.342, 18.623], [7.431, 5.879, 19.106], [7.423, 9.178, 16.359], [10.346, 9.855, 19.308], [9.035, 6.206, 24.886], [0.287, 2.1, 24.456], [5.539, 10.019, 23.35], [4.201, 9.989, 19.033], [5.537, 6.21, 24.882], [7.086, 10.796, 19.178], [0.314, 5.798, 15.035], [9.25, 5.117, 16.875], [7.29, 0.632, 23.058], [5.537, 3.396, 24.83], [9.039, 3.392, 24.838], [2.037, 10.021, 23.347], [2.034, 8.649, 24.819], [0.287, 8.609, 22.866], [7.288, 7.355, 24.455], [0.287, 0.636, 23.06], [9.037, 4.765, 23.364], [7.297, 3.355, 22.877], [5.534, 8.65, 24.825], [1.751, 8.074, 16.247], [3.788, 8.61, 22.867], [2.134, 7.142, 20.868], [-0.012, 3.702, 20.772], [9.067, 7.446, 20.522], [1.268, 2.113, 15.222], [2.336, 6.338, 15.366], [0.658, 7.477, 18.774], [7.292, 8.604, 22.869], [3.787, 5.882, 23.07], [4.2, 7.252, 15.749], [3.791, 0.636, 23.063], [5.538, 4.77, 23.36], [2.039, 3.395, 24.83], [5.208, 2.829, 17.228], [8.979, 4.791, 21.298], [6.814, 0.882, 16.112], [0.286, 7.357, 24.452], [2.054, 9.682, 21.189], [2.132, 5.87, 19.21], [9.036, 0.949, 24.876], [0.262, 4.98, 19.213], [7.29, 5.882, 23.069], [2.035, 4.768, 23.359], [3.79, 3.358, 22.873], [5.49, 9.321, 16.877], [7.022, 3.527, 15.215], [9.042, 7.878, 17.307], [2.366, 5.458, 17.226], [4.036, 4.236, 17.098], [2.036, 10.41, 17.144], [5.962, 3.416, 13.105], [6.24, 4.116, 14.233], [1.92, 4.036, 13.452], [4.917, 1.98, 20.122], [9.328, 7.019, 11.919], [3.77, 4.617, 19.066], [2.756, 2.642, 17.507], [9.99, 5.433, 15.915], [5.377, 1.334, 11.951], [5.501, 7.485, 20.761], [3.39, 7.63, 18.724], [6.797, 2.445, 16.584], [8.372, 10.242, 13.563], [9.686, 2.019, 20.293], [1.613, 1.637, 16.903], [3.588, 4.371, 15.517], [5.474, 0.394, 19.776], [6.906, 7.287, 15.913]]}, "run_times": ["melt and quench of 2 cells with the learned potential PET-MAD, 64 runs (168 atoms): 3,073 to 8,856 s each on 4 vCPUs (AMD EPYC, Intel Xeon).", "r²SCAN relaxation, 128 runs (168 atoms): 133 to 904 s each on 16 vCPUs (AMD EPYC, Intel Xeon).", "HSE06 single point, 4 runs (168 atoms): 426 to 1,150 s each on 16 vCPUs (AMD EPYC, Intel Xeon)."]}